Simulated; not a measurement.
{"formula": "K3GdF6", "space_group": "P2_1/c", "property": "Mössbauer parameters", "of": {"nucleus": "155Gd"}, "method": {"name": "r²SCAN", "program": "dft", "known_error": "In our tests its isomer shifts missed 17 measured ones by 0.02 mm/s on average, of a range of 0.7."}, "notes": ["The parameters are for atoms at rest. Velocities are for the γ ray of 86.5 keV. The coupling is eQVzz, for the ground level's tabulated quadrupole moment Q of +1270 mb (Stone, IAEA, INDC(NDS)-0833, 2021).", "The isomer shift is against a source in SmPd₃, from the density at the nucleus by a straight line that is fitted to the measured shifts of 17 sites. Thirteen of those sites are in closely related silicides, and none is in an oxide. In our tests on three metals, Vzz was 0.4 to 1.6 times the measured one.", "Spin–orbit coupling is left out, which can move the gradients at and beside Gd. In our tests it moved some heavy elements' by next to nothing, and Bi's in Bi₂Se₃ by over half.", "The gradients are those of the magnetic state, whose order, uneven filling of the orbitals or slight distortion can give a site a gradient or an asymmetry that the structure's symmetry forbids.", "The remaining notes are on the crystal's structure and ground state.", "The gap of a halide in r²SCAN is typically 25 to 35% too narrow, by our tests.", "r²SCAN can choose the wrong magnetic order, or give one to a crystal that really has none."], "caution": "The crystal's structure or ground state is in some doubt; see the notes after the results.", "structure": {"cell": {"a": 6.335, "b": 6.612, "c": 10.871, "beta": 124.03}, "sites": [["K", "2a", 0, 0, 0], ["K", "4e", 0.2208, 0.0566, 0.7422], ["Gd", "2d", 0.5, 0, 0.5], ["F", "4e", 0.1645, 0.1798, 0.4474], ["F", "4e", 0.2467, 0.7296, 0.4203], ["F", "4e", 0.3984, 0.0671, 0.2728]], "relaxed_in": "r²SCAN", "starting_structure": "a calculated one from the Materials Project"}, "values": {"sites": {"Gd": {"isomer_shift_mm_per_s": 0.55, "quadrupole_coupling_mm_per_s": 2.39, "Vzz_1e21_V_per_m2": 5.42, "asymmetry": 0.45, "Vzz_axis": "at 58° to its shortest bond (to F)"}}}, "ground_state": {"method": "r²SCAN", "program": "dft", "energy_above_hull_meV_per_atom": 33, "magnetic_order": "ferromagnetic", "kind_of_order_is_decided_in_this_method": false}, "notes_on_the_results": {"notes": ["No hyperfine field is given, since in our tests at Eu and Gd its contact part was 3 to 8 times the whole measured field.", "The remaining notes are on the crystal's structure and ground state.", "The magnetic order is undecided, since the lowest states are too close to rank with confidence."]}, "run_times": {"this_property": ["r²SCAN single point with electric field gradients (20 atoms, 96 k-points, spin-polarised): 30 s on 16 vCPUs (AMD EPYC)."]}}